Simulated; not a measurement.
{"material": "amorphous La₅₇Ti₄₃ oxide", "nominal_atomic_percent": {"La": 20.99, "O": 63.17, "Ti": 15.84}, "how_its_cells_were_made": "The learned potential PET-MAD-S 1.6 cooled 6 melts of about 101 atoms (starting temperature 3600 to 4100 K) at 79 to 91 K/ps, with its pressure corrected to DFT's, to 45% of their starting temperature, and then to 300 K in a few ps. VASP, in r²SCAN+rVV10 without spin, then relaxed each glass's atoms and volume at 0 K. Springs kept the hot anions from pairing. So fast a quench leaves more disorder than a real glass has, and the composition may really crystallise or unmix.", "cell": "Number 1 of 6. One cell's values scatter about the glass's.", "atoms_in_the_cell": {"La": 22, "O": 65, "Ti": 16}, "structure": {"method": "A learned potential's quench, last relaxed in r²SCAN+rVV10 by our DFT code.", "cubic_cell_side_angstrom": 11.444, "positions_angstrom": {"La": [[4.52, 7.24, 9.52], [8.18, 5.59, 8.34], [6.14, 6.12, 2.82], [6.25, 3.5, 11.34], [7.08, 3.33, 5.21], [6.05, 11.37, 3.21], [10.49, 3.32, 6.74], [10.1, 6.52, 2.83], [10.45, 3.97, 10.71], [10.88, 7.56, 6.97], [1.69, 5.19, 8.21], [3.08, 8.93, 4.76], [9.26, 0.54, 0.37], [7.73, 9.32, 9.06], [11.39, 9.99, 3.13], [7.92, 8.67, 5.08], [4.81, 0.08, 10.84], [3.3, 1.48, 5.33], [0.85, 3.11, 2.65], [1.98, 9.46, 8.69], [1.93, 1.5, 8.62], [2.06, 6.98, 1.38]], "O": [[3.6, 8.29, 11.42], [0.95, 5.54, 3.15], [9.11, 9.66, 11.27], [1.3, 3.49, 9.7], [5.93, 7.3, 5.21], [8.49, 0.18, 8.2], [10.06, 7.71, 4.87], [4.15, 7.53, 2.53], [6.99, 1.19, 10.27], [5.78, 6.05, 0.32], [8.28, 5.08, 3.5], [1.4, 4.74, 0.52], [8.21, 2.15, 3.4], [4.13, 2.38, 9.98], [8.05, 5.02, 10.72], [7.93, 11.11, 4.69], [6.51, 1.45, 7.0], [6.86, 10.02, 6.86], [3.39, 3.19, 7.41], [9.29, 9.02, 2.7], [8.66, 7.92, 7.33], [9.1, 2.85, 8.93], [5.38, 9.99, 9.11], [6.75, 7.14, 9.38], [10.74, 2.73, 4.42], [5.3, 1.54, 1.31], [8.12, 7.04, 1.43], [2.4, 11.27, 10.36], [1.95, 2.08, 0.62], [5.33, 2.05, 4.09], [3.92, 3.96, 1.18], [6.47, 8.7, 0.11], [3.0, 1.92, 3.0], [2.22, 7.15, 8.85], [10.49, 0.88, 2.55], [0.41, 5.41, 6.1], [11.22, 1.34, 10.65], [6.51, 8.83, 2.79], [11.28, 8.7, 9.35], [0.31, 10.59, 0.88], [9.13, 7.28, 10.18], [3.02, 6.5, 5.51], [11.25, 7.46, 0.79], [10.68, 5.19, 8.6], [8.89, 1.76, 5.98], [4.72, 10.68, 5.25], [3.68, 4.87, 9.87], [0.53, 11.14, 8.03], [1.09, 1.57, 6.41], [2.16, 3.71, 4.71], [4.03, 8.71, 7.16], [1.48, 8.34, 3.17], [10.21, 4.23, 1.78], [8.47, 2.76, 0.6], [6.5, 3.86, 2.18], [8.62, 4.54, 6.38], [1.11, 9.2, 6.39], [5.02, 5.49, 7.62], [7.56, 10.95, 1.51], [1.85, 11.04, 4.7], [6.43, 3.47, 8.75], [5.21, 4.8, 4.73], [4.48, 10.37, 1.57], [3.53, 0.01, 7.58], [10.55, 11.17, 5.16]], "Ti": [[4.57, 3.71, 8.64], [4.81, 6.09, 5.9], [0.63, 11.15, 6.17], [7.89, 9.14, 1.53], [10.39, 8.33, 10.86], [1.12, 0.49, 0.05], [7.39, 6.68, 11.19], [8.47, 3.59, 2.29], [7.61, 1.86, 8.72], [4.54, 2.67, 2.47], [4.9, 8.68, 1.26], [2.63, 3.68, 11.23], [4.91, 10.27, 7.18], [1.69, 5.37, 4.8], [7.77, 0.25, 6.49], [9.72, 1.26, 4.21]]}}, "density": {"method": "The volume that VASP's r²SCAN+rVV10 gave after the learned potential's quench.", "known_error": "It was 4% from the measured density (root mean square) in 45 oxide glasses and dense films.", "g_per_cm3": 5.39}, "thermal_conductivity": {"method": "Calculated by the harmonic theory of Allen and Feldman, in r²SCAN+rVV10 without spin, by our plane-wave PAW DFT code. That relaxed the cell's atoms again at its volume, to 0.003 eV/Å, and found its force constants by perturbation theory, at 500 eV and Γ. They were interpolated to 4×4×4 wavevectors, with the long-ranged forces of the Born charges. A mode's diffusivity sums its couplings to the others by the heat flux, and we gave that sum's delta function a Gaussian's standard deviation of 0.94 meV, which is four spacings of the lower half of the modes. The modes have Bose–Einstein statistics, and the structure is frozen at every temperature. Anharmonicity, the long free paths of sound waves, any electrons' heat and a film's interfaces are left out.", "known_error": "It usually reads low, and it failed its check on films. For about 55 bulk oxide glasses at room temperature, it gave a median 0.8 of the measured value, and 0.65 to 1.1 for eight in ten. About a quarter of those were measured as diffusivities, which we multiplied by our own heat capacities. For 19 oxide and nitride films the median was 0.8 too, but that range was 0.5 to 1.6, and it predicted the changes between one laboratory's films no better than assuming none. In–Zn and In–Ga–Zn oxides read 0.45 to 0.75, and no oxide of Hf or Zr could be checked. Other temperatures are nearly unchecked, and the cold values can be much lower still, as Si₃N₄'s was at 100 K.", "at_300_k_w_per_m_k": 0.731, "along_x_y_and_z_at_300_k_w_per_m_k": [0.726, 0.708, 0.76], "by_temperature_w_per_m_k": {"100 K": 0.386, "150 K": 0.522, "200 K": 0.618, "250 K": 0.685, "300 K": 0.731, "400 K": 0.789, "500 K": 0.82, "600 K": 0.839}}, "dielectric_response": {"method": "Perturbation theory in r²SCAN+rVV10 by our DFT code, on a shifted 2×2×2 mesh, with the ions' part from the harmonic modes at Γ. One soft mode can dominate that part in a cell.", "known_error": "These weren't themselves checked against measurements. In 356 oxide cells both constants were a median 2% above those of a method in VASP, whose static constant erred by about 25% against measured oxides. That one was 1.6 to 1.8 times too high for five of nine films with much La or Zr, and only 0.4 to 0.6 of the four highest measured constants, those of Nb₂O₅, SrTa₂O₆, LaLuO₃ and a bismuth borate.", "electronic_dielectric_constant": 4.41, "static_dielectric_constant": 24.1, "mean_born_charges_e": {"La": 4.25, "O": -2.5, "Ti": 4.31}}, "run_times": ["r²SCAN+rVV10 relaxation, perturbation theory with a field and Allen–Feldman sums in our DFT code (103 atoms): 820 s on 16 vCPUs (AMD EPYC)."]}